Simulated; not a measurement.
{"material": "amorphous SiO₂/largely crystalline HfO₂ with an oxide layer of 75% Gd and 25% Ca", "family": "dipole layers between amorphous silica and largely crystalline hafnia", "design": {"dopant": "Gd", "codopant": "Ca", "share": 25}, "added_cations_1e14_per_cm2": {"Ca": 1.81, "Gd": 5.44}, "method": "Learned potentials made this structure. NEP89 quenched the two films, and PET-MAD relaxed them, and then, with every mass set to 25 u, melted the middle of the stack at 5000 K, held it at 3200 K for 4.5 ps, cooled it to 1400 K in 9 ps and then to 100 K, and relaxed it. r²SCAN in VASP at 420 eV (PAW, Γ point, dipole correction) then relaxed it for up to 12 steps, towards 0.12 eV/Å. Atoms tagged 0 stayed where the potentials put them, and those tagged 2 moved as one body. A threshold shift is the vacuum step of a blank, which is the same stack with a layer of HfO₂, less this stack's. The learned potential is poor for open 4f shells, so it melted Y in place of Gd, and only the DFT relaxation tells the two apart. There Gd is trivalent, with its 4f electrons held in the core, so their levels are left out of the gap. Our DFT code has no PAW file of Eu, Gd or Yb with 4f in the core, so VASP calculated these cells. The undoped ones are our DFT code's.", "check_against_measurements": "This method missed its check: for six elements, differences between mean shifts were 0.32 V off, where 0.25 was allowed and predicting no change gives 0.44. That supports a large change's direction, and not its size. The other quantities are unchecked. No measured shift was compared for Ca. Measured with Gd alone, in other stacks: about −0.35 V from a cap of unknown dose, though +0.11 V without the gate's silicon overlayer (Caraveo-Frescas et al., Applied Physics Letters, 2012).", "limits": "There is no silicon channel, gate metal or fixed charge, and the layer was put at the interface by hand. The potentials have no explicit long-range electrostatics. PET-MAD's energies favour large dipoles more than r²SCAN's do, so it probably exaggerates differences between layers. The slab's free faces can set its gap. The melt's height is fixed by an assumed volume for each oxide, which the added thickness mostly repeats.", "note": "This is one small glass. Its step scatters from glass to glass by 0.6 to 1.2 V, depending on the layer, so only the mean of many is a prediction. A state's shares are of its weight inside VASP's PAW spheres, and another division would give other shares.", "zero_of_the_shifts": "The blank only adds HfO₂ to HfO₂, which should shift nothing, yet its vacuum step lies 0.26 ± 0.05 V from that of the stack with no layer, for an unknown cause. So the zero of these shifts is unsure by about that much, and those from the blank were mostly more negative than the measured ones.", "threshold_shift_of_all_cells_V": {"mean": -0.67, "standard_error": 0.079, "cells": 127, "mean_from_the_stack_with_no_layer": -0.409}, "r2SCAN": {"vacuum_step_hafnia_less_silica_eV": -0.865, "slab_gap_eV": 3.247, "highest_filled_state_shares": {"Si": 0.0, "O": 0.95, "Hf": 0.03, "Gd": 0.01, "Ca": 0.01}, "lowest_empty_state_shares": {"Si": 0.0, "O": 0.22, "Hf": 0.77, "Gd": 0.01, "Ca": 0.0}, "threshold_shift_V": 0.013, "largest_force_left_eV_per_angstrom": 0.224, "dopants": {"Ca": {"effective_coordination_number": 4.84, "oxygen_bond_angstrom": 2.327, "share_of_its_oxygens_on_Si": 0.73, "share_of_its_oxygens_on_Hf": 0.27}, "Gd": {"effective_coordination_number": 5.32, "oxygen_bond_angstrom": 2.29, "share_of_its_oxygens_on_Si": 0.32, "share_of_its_oxygens_on_Hf": 0.72}}, "Si_O_Si_bridges": 43, "oxygens_on_one_Si": 10, "O_O_bonds": 0}, "structure_from_the_learned_potentials": {"cell_angstrom": [10.5, 10.5, 29.0], "elements": "Si O Si O O O O O O Si O O O O Si Si O Si O Si O O O O Si O Si Si O O Si O O Si Si Si O O O Si O Si O O O Si Si Si Si O O O O O O O O O O O Si Si O O Si O O Si O O O O O O O Hf Hf O O Hf O O O Hf O O Hf O Hf O O Hf O Hf O O Hf Hf O O Hf O O Hf O O O O Hf Hf Hf O O O O O Hf O Hf O O O O O O O O Hf Hf O O O Hf Hf Hf O O O O O O Hf Hf O Gd O Gd O Gd O Gd Gd O O Ca O O Ca Gd O O O O", "tags": "0001010000110101000111100111100111110110010100100001100100011101111000111121211111212121212121111122121121212222111221222221121112212212122212221111111111111111111", "positions_angstrom": [[9.522, 5.212, 6.394], [1.116, 10.161, 7.604], [8.882, 2.516, 6.387], [3.638, 9.919, 11.584], [2.77, 6.05, 5.561], [5.731, 1.519, 14.534], [8.828, 3.955, 5.61], [6.67, 3.954, 8.96], [2.35, 8.626, 5.679], [1.227, 9.735, 6.015], [2.635, 7.499, 11.854], [8.695, 6.164, 12.907], [7.623, 1.512, 6.12], [4.757, 8.059, 10.249], [9.323, 7.994, 6.334], [3.117, 4.483, 9.156], [2.025, 3.406, 5.299], [4.542, 7.228, 8.844], [2.175, 1.933, 7.35], [3.699, 1.022, 11.106], [8.615, 1.229, 10.526], [0.168, 1.321, 9.051], [3.076, 1.655, 12.448], [5.944, 7.46, 8.026], [6.15, 8.318, 6.646], [5.216, 1.577, 10.687], [9.022, 7.443, 12.03], [10.006, 7.976, 9.416], [2.722, 0.872, 9.736], [8.635, 5.38, 7.761], [1.447, 2.0, 5.892], [10.094, 0.508, 12.747], [7.945, 0.838, 15.251], [9.309, 1.68, 11.962], [0.265, 4.156, 10.739], [4.147, 8.439, 14.724], [1.71, 0.561, 5.172], [4.168, 3.312, 9.437], [8.101, 8.657, 12.566], [3.375, 7.465, 6.13], [9.518, 6.581, 5.551], [7.283, 2.062, 14.321], [7.717, 8.217, 6.226], [3.954, 5.838, 9.546], [3.365, 7.484, 7.755], [2.111, 4.739, 6.275], [1.179, 6.974, 11.39], [8.258, 4.146, 8.737], [6.875, 0.624, 7.286], [3.033, 4.495, 7.571], [9.944, 7.774, 7.84], [7.972, 2.022, 12.843], [10.411, 2.889, 11.697], [5.924, 9.937, 6.738], [8.842, 2.826, 7.985], [9.883, 9.532, 9.794], [4.935, 7.755, 5.674], [0.576, 4.932, 6.774], [10.242, 9.147, 5.645], [0.981, 7.391, 9.836], [9.282, 0.441, 9.273], [5.598, 2.61, 9.4], [5.98, 1.523, 8.278], [8.932, 7.231, 10.388], [4.013, 8.356, 11.656], [9.339, 4.369, 9.96], [0.148, 7.909, 12.262], [1.67, 0.915, 8.502], [10.326, 1.927, 6.015], [8.086, 10.448, 8.131], [1.659, 4.08, 9.803], [4.745, 8.097, 13.101], [0.426, 8.977, 14.93], [1.701, 1.238, 15.878], [1.46, 4.748, 23.824], [4.219, 5.453, 16.353], [8.465, 6.193, 22.294], [5.234, 3.647, 19.916], [8.31, 1.137, 20.205], [10.161, 7.427, 19.505], [3.204, 3.786, 15.643], [7.014, 7.254, 19.066], [6.708, 2.358, 21.818], [6.25, 5.317, 19.053], [1.453, 2.305, 23.761], [6.729, 9.471, 17.816], [3.209, 3.601, 23.4], [1.233, 4.264, 20.129], [6.71, 3.608, 23.404], [4.706, 8.855, 19.785], [4.963, 9.999, 23.82], [3.219, 4.105, 19.761], [10.207, 7.6, 21.803], [3.399, 7.447, 19.152], [5.244, 0.841, 20.157], [1.555, 6.987, 20.057], [1.51, 9.779, 16.383], [6.121, 0.36, 16.445], [6.713, 10.327, 22.007], [8.466, 10.005, 23.818], [10.076, 0.457, 19.288], [3.213, 5.072, 22.008], [4.648, 6.044, 20.183], [6.616, 2.197, 19.608], [10.21, 10.327, 21.997], [7.805, 3.889, 19.308], [3.208, 2.35, 21.813], [1.361, 0.555, 20.143], [4.963, 0.942, 22.298], [10.213, 8.854, 23.386], [1.461, 0.939, 22.286], [10.202, 2.354, 21.807], [4.288, 0.756, 16.888], [5.719, 4.449, 17.403], [2.957, 5.272, 18.125], [8.461, 2.312, 23.77], [4.963, 6.19, 22.297], [6.917, 1.782, 17.679], [3.214, 8.853, 23.391], [6.723, 7.606, 21.812], [3.216, 7.599, 21.808], [3.215, 10.323, 22.0], [4.957, 4.751, 23.828], [4.85, 6.958, 17.733], [0.006, 10.377, 17.505], [1.462, 7.557, 23.756], [5.521, 8.945, 15.484], [9.862, 3.835, 20.115], [6.71, 9.015, 19.792], [8.473, 7.562, 23.769], [6.712, 5.078, 22.015], [9.036, 9.137, 19.7], [8.461, 0.946, 22.292], [1.462, 6.185, 22.29], [6.713, 7.484, 16.818], [4.956, 2.308, 23.774], [10.256, 4.379, 16.402], [4.968, 7.558, 23.767], [8.462, 4.756, 23.825], [10.212, 5.072, 22.004], [2.606, 9.023, 17.991], [6.718, 8.855, 23.396], [10.208, 3.602, 23.396], [1.464, 9.999, 23.811], [3.55, 1.751, 14.746], [9.104, 5.842, 20.092], [8.981, 9.694, 14.282], [0.745, 5.445, 11.651], [1.472, 3.188, 17.037], [10.122, 2.509, 18.631], [9.81, 6.49, 15.925], [8.172, 3.694, 16.94], [7.48, 3.491, 14.961], [8.003, 5.905, 17.124], [6.799, 6.98, 13.649], [8.142, 7.982, 15.43], [5.839, 6.24, 15.432], [1.515, 9.909, 12.942], [3.403, 0.388, 19.042], [3.37, 7.157, 15.319], [3.119, 9.72, 14.63], [2.854, 2.52, 18.69], [0.08, 7.408, 17.613]]}, "structure_after_r2SCAN": {"cell_angstrom": [10.5, 10.5, 29.0], "elements": "Si O Si O O O O O O Si O O O O Si Si O Si O Si O O O O Si O Si Si O O Si O O Si Si Si O O O Si O Si O O O Si Si Si Si O O O O O O O O O O O Si Si O O Si O O Si O O O O O O O Hf Hf O O Hf O O O Hf O O Hf O Hf O O Hf O Hf O O Hf Hf O O Hf O O Hf O O O O Hf Hf Hf O O O O O Hf O Hf O O O O O O O O Hf Hf O O O Hf Hf Hf O O O O O O Hf Hf O Gd O Gd O Gd O Gd Gd O O Ca O O Ca Gd O O O O", "tags": "0001010000110101000111100111100111110110010100100001100100011101111000111121211111212121212121111122121121212222111221222221121112212212122212221111111111111111111", "positions_angstrom": [[9.522, 5.212, 6.394], [1.116, 10.161, 7.604], [8.882, 2.516, 6.387], [3.544, 9.981, 11.477], [2.77, 6.05, 5.561], [5.634, 1.889, 14.182], [8.828, 3.955, 5.61], [6.67, 3.954, 8.96], [2.35, 8.626, 5.679], [1.227, 9.735, 6.015], [2.784, 7.419, 11.769], [9.02, 6.529, 13.166], [7.623, 1.512, 6.12], [4.783, 8.127, 10.196], [9.323, 7.994, 6.334], [3.144, 4.5, 9.148], [2.025, 3.406, 5.299], [4.542, 7.228, 8.844], [2.175, 1.933, 7.35], [3.691, 1.083, 11.04], [8.562, 1.375, 10.379], [0.181, 1.325, 9.056], [2.987, 1.775, 12.293], [5.944, 7.46, 8.026], [6.15, 8.318, 6.646], [5.236, 1.599, 10.685], [9.212, 7.668, 12.063], [10.064, 8.012, 9.411], [2.766, 0.91, 9.662], [8.635, 5.38, 7.761], [1.447, 2.0, 5.892], [9.982, 0.72, 12.565], [7.885, 1.474, 15.023], [9.249, 1.905, 11.785], [0.289, 4.285, 10.688], [4.078, 8.804, 14.582], [1.71, 0.561, 5.172], [4.176, 3.318, 9.435], [8.162, 8.837, 12.378], [3.375, 7.465, 6.13], [9.518, 6.581, 5.551], [7.13, 2.548, 13.99], [7.717, 8.217, 6.226], [4.005, 5.837, 9.544], [3.365, 7.484, 7.755], [2.111, 4.739, 6.275], [1.288, 7.072, 11.314], [8.258, 4.146, 8.737], [6.875, 0.624, 7.286], [3.033, 4.495, 7.571], [9.944, 7.774, 7.84], [7.896, 2.387, 12.553], [10.448, 3.019, 11.624], [5.924, 9.937, 6.738], [8.842, 2.826, 7.985], [9.859, 9.563, 9.785], [4.935, 7.755, 5.674], [0.576, 4.932, 6.774], [10.242, 9.147, 5.645], [1.082, 7.487, 9.754], [9.272, 0.465, 9.241], [5.611, 2.616, 9.396], [5.98, 1.523, 8.278], [9.085, 7.228, 10.458], [4.027, 8.457, 11.593], [9.333, 4.432, 9.942], [0.334, 8.12, 12.139], [1.67, 0.915, 8.502], [10.326, 1.927, 6.015], [8.086, 10.448, 8.131], [1.674, 4.163, 9.777], [4.784, 8.356, 13.029], [0.231, 9.312, 14.655], [1.59, 1.536, 15.784], [1.374, 5.357, 23.398], [4.115, 5.884, 16.112], [8.38, 6.802, 21.868], [5.176, 4.239, 19.599], [8.17, 1.658, 19.808], [10.1, 7.998, 19.11], [3.1, 4.213, 15.407], [6.929, 7.826, 18.736], [6.622, 2.966, 21.392], [6.233, 5.875, 18.723], [1.368, 2.914, 23.335], [6.733, 10.023, 17.496], [3.123, 4.209, 22.974], [1.137, 4.764, 19.636], [6.624, 4.216, 22.978], [4.663, 9.41, 19.397], [4.877, 10.608, 23.394], [3.17, 4.626, 19.443], [10.121, 8.209, 21.377], [3.355, 7.968, 18.851], [5.161, 1.418, 19.778], [1.456, 7.473, 19.707], [1.228, 10.036, 16.221], [6.077, 0.872, 16.151], [6.627, 10.936, 21.581], [8.38, 10.614, 23.392], [9.93, 1.001, 18.931], [3.127, 5.68, 21.582], [4.626, 6.621, 19.833], [6.507, 2.776, 19.227], [10.124, 10.935, 21.571], [7.741, 4.421, 18.94], [3.122, 2.959, 21.386], [1.238, 1.129, 19.729], [4.878, 1.551, 21.872], [10.127, 9.463, 22.96], [1.375, 1.548, 21.86], [10.116, 2.963, 21.381], [4.268, 1.284, 16.586], [5.651, 4.936, 17.114], [2.912, 5.824, 17.853], [8.376, 2.921, 23.344], [4.878, 6.798, 21.871], [6.807, 2.328, 17.329], [3.129, 9.461, 22.964], [6.638, 8.214, 21.386], [3.131, 8.208, 21.382], [3.129, 10.932, 21.574], [4.871, 5.36, 23.402], [4.781, 7.445, 17.442], [-0.297, 10.827, 17.16], [1.377, 8.166, 23.33], [5.397, 9.439, 15.331], [9.778, 4.409, 19.704], [6.65, 9.591, 19.463], [8.387, 8.17, 23.343], [6.626, 5.687, 21.589], [8.947, 9.656, 19.376], [8.375, 1.555, 21.866], [1.376, 6.794, 21.864], [6.59, 8.015, 16.557], [4.87, 2.916, 23.348], [10.135, 4.884, 16.106], [4.882, 8.167, 23.341], [8.376, 5.364, 23.399], [10.126, 5.681, 21.578], [2.499, 9.487, 17.716], [6.632, 9.464, 22.97], [10.123, 4.21, 22.97], [1.378, 10.608, 23.385], [3.417, 2.11, 14.599], [9.026, 6.434, 19.66], [8.782, 10.128, 14.117], [0.76, 5.574, 11.588], [1.322, 3.624, 16.787], [9.987, 3.001, 18.282], [9.733, 6.993, 15.549], [8.021, 4.201, 16.524], [7.216, 4.055, 14.483], [7.881, 6.415, 16.854], [6.825, 7.056, 13.434], [7.97, 8.406, 15.15], [5.689, 6.745, 15.18], [1.44, 10.205, 12.797], [3.311, 0.904, 18.67], [3.229, 7.55, 15.156], [2.993, 10.033, 14.452], [2.852, 3.066, 18.361], [0.122, 8.127, 17.211]]}, "run_times": ["melt and quench of 2 cells with the learned potential PET-MAD, 64 runs (163 atoms): 2,271 to 5,568 s each on 4 vCPUs (AMD EPYC, Intel Xeon).", "r²SCAN relaxation in VASP, 127 runs (163 atoms): 936 to 10,244 s each on 16 vCPUs (AMD EPYC, Intel Xeon).", "HSE06 single point in VASP, 4 runs (163 atoms): 1,462 to 2,427 s each on 16 vCPUs (AMD EPYC, Intel Xeon)."]}